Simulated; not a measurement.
{"formula": "Ce2Ir3Be", "space_group": "R-3m", "property": "magnetic ground state among collinear orders", "method": {"name": "r²SCAN", "program": "dft", "known_error": "On compounds of Ce, Yb and the actinides in our tests, it told rightly whether a magnet has a net moment or is an antiferromagnet in 29 of 41, and gave moments to 30 of 43 that have no magnetic order. Its competing phases and elements may have used any of our builds. Put on one zero, their energies agreed within 0.13 meV per atom in nine of ten, but about one magnetic run in fifty ended in another state."}, "notes": ["The moments are spins alone, and a site's is that within a sphere whose radius is about 0.4 of its atom's shortest bond.", "The values with spin–orbit coupling rest on a further run, with no atom moved and the spins started along c. All the others leave it out.", "The polarisation is averaged over about 0.1 eV.", "r²SCAN leaves the 4f electron of trivalent Ce at the Fermi level, which can make an insulator a metal. A partly filled 4f shell has several states in r²SCAN, and a calculation can end in one that is up to 0.1 eV per atom above the lowest.", "The moment on Ce is the spin alone, without the orbital moment, which opposes the spin and is usually larger."], "caution": "Some of these results are doubtful; see the notes after them.", "structure": {"cell": {"a": 5.568, "c": 11.42}, "sites": [["Ce", "6c", 0, 0, 0.3737], ["Ir", "9d", 0.5, 0, 0.5], ["Be", "3a", 0, 0, 0]], "relaxed_in": "r²SCAN", "starting_structure": "a calculated one from the Alexandria database"}, "values": {"magnetic_order": "ferromagnetic", "kind_of_order_is_decided_in_this_method": true, "net_moment_μB_per_formula_unit": 0.82, "magnetisation_T": 0.093, "site_moments_μB": {"Ce": 0.37, "Ir": -0.03}, "spin_polarisation_at_fermi_level_percent": 57, "with_spin_orbit": {"sizes_of_spin_moments_μB": {"Ce": 0.27}, "net_spin_moment_μB_per_formula_unit": 0.61}, "without_it_on_the_same_k_points": {"sizes_of_spin_moments_μB": {"Ce": 0.37}, "net_spin_moment_μB_per_formula_unit": 0.81}, "list_of_orders": [{"order": "parallel spins", "energy_meV_per_magnetic_atom": 0}, {"order": "spins opposed in 2/3 of the Ce–Ce pairs at 3.34 Å and 2/3 at 5.72 Å (0.2 μB on Ce)", "energy_meV_per_magnetic_atom": 4.7}, {"order": "spins opposed in all of the Ce–Ce pairs at 3.34 Å and none at 5.72 Å", "energy_meV_per_magnetic_atom": 5.2}, {"order": "spins opposed in all of the Ce–Ce pairs at 3.34 Å and all at 5.72 Å (0.3 μB on only half of the Ce)", "energy_meV_per_magnetic_atom": 5.6}]}, "ground_state": {"method": "r²SCAN", "program": "dft", "energy_above_hull_meV_per_atom": 5}, "notes_on_the_results": {"notes": ["By their coarse meshes of k-points, the list's energies can be several meV off.", "DFT often gives a metal weak moments that the real one lacks, so this one's may not be real.", "This is the lowest state found from ten collinear starts. The list's distances and energies, per Ce, are from rougher runs with fewer k-points, on the structure relaxed from parallel spins. With the full k-points, and relaxed only where that promised a gain, the best other state lies 5.9 meV per Ce higher. The list leaves out further states, from +7.0 up."]}}